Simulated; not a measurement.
{"material": "amorphous SiO₂/largely crystalline HfO₂ with an oxide layer of 50% Nd and 50% W", "family": "dipole layers between amorphous silica and largely crystalline hafnia", "design": {"dopant": "W", "codopant": "Nd", "share": 50}, "added_cations_1e14_per_cm2": {"Nd": 3.63, "W": 3.63}, "method": "Learned potentials made this structure. NEP89 quenched the two films, and PET-MAD relaxed them, and then, with every mass set to 25 u, melted the middle of the stack at 5000 K, held it at 3200 K for 4.5 ps, cooled it to 1400 K in 9 ps and then to 100 K, and relaxed it. r²SCAN in our DFT code at 500 eV (PAW, Γ point, dipole correction) then relaxed it for up to 12 steps, towards 0.12 eV/Å. Atoms tagged 0 stayed where the potentials put them, and those tagged 2 moved as one body. The undoped stacks' and crystalline oxides' values were calculated beforehand in our DFT code, with the same PAW files. A threshold shift is the vacuum step of a blank, which is the same stack with a layer of HfO₂, less this stack's. The learned potential is poor for open 4f shells, so it melted La in place of Nd, and only the DFT relaxation tells the two apart. There Nd is trivalent, with its 4f electrons held in the core, so their levels are left out of the gap.", "check_against_measurements": "This method missed its check: for six elements, differences between mean shifts were 0.32 V off, where 0.25 was allowed and predicting no change gives 0.44. That supports a large change's direction, and not its size. The other quantities are unchecked. No measured shift was compared for Nd. No measured shift was compared for W.", "limits": "There is no silicon channel, gate metal or fixed charge, and the layer was put at the interface by hand. The potentials have no explicit long-range electrostatics. PET-MAD's energies favour large dipoles more than r²SCAN's do, so it probably exaggerates differences between layers. The slab's free faces can set its gap. The melt's height is fixed by an assumed volume for each oxide, which the added thickness mostly repeats.", "note": "This is one small glass. Its step scatters from glass to glass by 0.6 to 1.2 V, depending on the layer, so only the mean of many is a prediction. A state's shares are as our DFT code divides it among the atoms, and another division would give other shares.", "caution": "Some of these results are doubtful; see the notes after them.", "zero_of_the_shifts": "The blank only adds HfO₂ to HfO₂, which should shift nothing, yet its vacuum step lies 0.26 ± 0.05 V from that of the stack with no layer, for an unknown cause. So the zero of these shifts is unsure by about that much, and those from the blank were mostly more negative than the measured ones.", "threshold_shift_of_all_cells_V": {"mean": -0.322, "standard_error": 0.081, "cells": 128, "mean_from_the_stack_with_no_layer": -0.058}, "r2SCAN": {"vacuum_step_hafnia_less_silica_eV": -0.905, "slab_gap_eV": 2.806, "highest_filled_state_shares": {"Si": 0.0, "O": 0.95, "Hf": 0.04, "W": 0.0, "Nd": 0.0}, "lowest_empty_state_shares": {"Si": 0.01, "O": 0.39, "Hf": 0.0, "W": 0.58, "Nd": 0.01}, "threshold_shift_V": 0.054, "largest_force_left_eV_per_angstrom": 0.673, "dopants": {"Nd": {"effective_coordination_number": 4.89, "oxygen_bond_angstrom": 2.377, "share_of_its_oxygens_on_Si": 0.39, "share_of_its_oxygens_on_Hf": 0.33}, "W": {"effective_coordination_number": 4.16, "oxygen_bond_angstrom": 1.813, "share_of_its_oxygens_on_Si": 0.12, "share_of_its_oxygens_on_Hf": 0.41}}, "Si_O_Si_bridges": 44, "oxygens_on_one_Si": 8, "O_O_bonds": 0}, "structure_from_the_learned_potentials": {"cell_angstrom": [10.5, 10.5, 30.0], "elements": "Si O Si O O O O O O Si O O O O Si Si O Si O Si O O O O Si O Si Si O O Si O O Si Si Si O O O Si O Si O O O Si Si Si Si O O O O O O O O O O O Si Si O O Si O O Si O O O O O O O Hf Hf O O Hf O O O Hf O O Hf O Hf O O Hf O Hf O O Hf Hf O O Hf O O Hf O O O O Hf Hf Hf O O O O O Hf O Hf O O O O O O O O Hf Hf O O O Hf Hf Hf O O O O O O Hf Hf O O O O W O O O O O Nd W O W O O W O O Nd Nd O O O Nd O O", "tags": "00010100001101010001111001111001111101100101001000011001000111011110001111212111112121212121211111221211212122221112212222211211122122121222122211111111111111111111111111", "positions_angstrom": [[9.522, 5.212, 6.421], [1.116, 10.161, 7.631], [8.882, 2.516, 6.414], [1.525, 10.074, 12.05], [2.77, 6.05, 5.588], [7.958, 3.582, 11.977], [8.828, 3.955, 5.637], [6.67, 3.954, 8.987], [2.35, 8.626, 5.706], [1.227, 9.735, 6.042], [9.918, 8.314, 12.56], [8.267, 6.104, 12.816], [7.623, 1.512, 6.147], [4.541, 8.274, 10.071], [9.323, 7.994, 6.36], [3.281, 4.468, 9.167], [2.025, 3.406, 5.326], [4.542, 7.228, 8.871], [2.175, 1.933, 7.376], [0.432, 3.37, 10.08], [8.449, 1.185, 10.62], [0.628, 1.893, 9.398], [0.552, 3.169, 11.737], [5.944, 7.46, 8.053], [6.15, 8.318, 6.673], [2.866, 3.768, 13.886], [9.425, 6.822, 11.979], [10.069, 7.911, 9.494], [2.645, 0.352, 9.709], [8.635, 5.38, 7.788], [1.447, 2.0, 5.919], [6.833, 9.63, 10.464], [6.07, 2.177, 10.914], [5.452, 9.047, 11.187], [7.56, 4.676, 13.153], [1.628, 6.607, 11.449], [1.71, 0.561, 5.198], [4.166, 3.144, 9.508], [5.684, 8.113, 12.446], [3.375, 7.465, 6.156], [9.518, 6.581, 5.578], [7.528, 2.035, 11.677], [7.717, 8.217, 6.253], [4.284, 5.727, 9.421], [3.365, 7.484, 7.782], [2.111, 4.739, 6.302], [0.916, 8.874, 13.003], [8.258, 4.146, 8.764], [6.875, 0.624, 7.313], [3.033, 4.495, 7.598], [9.944, 7.774, 7.866], [4.343, 10.21, 11.626], [0.266, 5.896, 12.011], [5.924, 9.937, 6.765], [8.842, 2.826, 8.012], [9.59, 9.424, 9.91], [4.935, 7.755, 5.701], [0.576, 4.932, 6.8], [10.242, 9.147, 5.672], [1.067, 7.488, 10.115], [8.207, 10.275, 9.804], [5.709, 2.685, 9.413], [5.98, 1.523, 8.305], [9.025, 7.012, 10.402], [2.845, 0.214, 11.315], [9.497, 4.125, 9.893], [7.356, 1.31, 13.095], [1.67, 0.915, 8.529], [10.326, 1.927, 6.042], [8.086, 10.448, 8.158], [2.949, 5.752, 11.587], [1.996, 7.702, 12.67], [4.852, 3.579, 20.314], [3.778, 1.308, 15.375], [1.508, 4.638, 24.797], [10.327, 7.244, 20.627], [8.514, 6.083, 23.267], [8.475, 0.997, 21.142], [6.762, 1.164, 19.104], [8.434, 5.07, 19.212], [8.128, 1.667, 16.227], [3.507, 9.374, 20.091], [6.757, 2.247, 22.791], [10.296, 2.225, 20.662], [1.502, 2.194, 24.734], [3.22, 1.296, 19.096], [3.257, 3.49, 24.373], [10.238, 0.677, 19.18], [6.758, 3.497, 24.378], [0.82, 1.71, 14.165], [5.012, 9.888, 24.794], [3.154, 2.565, 20.683], [10.255, 7.49, 22.776], [3.145, 7.427, 20.533], [6.384, 9.298, 20.008], [1.146, 8.585, 20.053], [6.847, 7.511, 20.673], [1.707, 10.304, 19.246], [6.762, 10.217, 22.98], [8.514, 9.895, 24.791], [6.646, 2.632, 20.463], [3.262, 4.961, 22.982], [6.982, 3.81, 18.542], [1.941, 8.112, 16.044], [10.258, 10.216, 22.97], [8.456, 6.151, 21.103], [3.256, 2.24, 22.786], [3.385, 6.824, 18.729], [5.012, 0.832, 23.271], [10.261, 8.744, 24.36], [1.509, 0.828, 23.259], [10.25, 2.244, 22.78], [5.744, 3.658, 16.09], [5.031, 1.175, 21.148], [7.093, 6.648, 18.89], [8.51, 2.202, 24.743], [5.012, 6.079, 23.27], [1.516, 0.952, 21.138], [3.263, 8.742, 24.364], [6.772, 7.495, 22.785], [3.265, 7.488, 22.781], [3.263, 10.213, 22.973], [5.006, 4.64, 24.802], [8.788, 8.645, 20.54], [5.021, 6.685, 21.094], [1.511, 7.447, 24.729], [2.024, 9.526, 17.413], [7.734, 3.55, 16.556], [8.323, 10.271, 19.496], [8.521, 7.451, 24.742], [6.76, 4.968, 22.988], [2.004, 4.547, 17.62], [8.509, 0.836, 23.265], [1.51, 6.074, 23.263], [4.951, 0.086, 19.44], [5.004, 2.197, 24.747], [8.609, 3.495, 20.542], [5.016, 7.448, 24.74], [8.511, 4.645, 24.798], [10.26, 4.962, 22.977], [4.9, 10.033, 17.454], [6.766, 8.745, 24.37], [10.257, 3.491, 24.369], [1.512, 9.888, 24.784], [8.13, 9.016, 17.814], [6.111, 10.46, 14.929], [0.321, 4.423, 15.485], [4.557, 10.266, 15.72], [2.894, 1.697, 12.083], [5.925, 4.832, 13.181], [5.924, 7.344, 16.475], [8.238, 8.23, 15.33], [1.369, 3.4, 20.386], [5.363, 2.694, 14.162], [0.413, 5.056, 17.083], [7.948, 4.016, 14.568], [1.715, 2.696, 13.078], [0.854, 9.13, 14.585], [10.194, 6.069, 19.008], [7.637, 7.515, 16.838], [9.581, 3.865, 17.828], [1.746, 4.292, 9.746], [4.334, 5.407, 17.423], [8.564, 0.118, 14.812], [0.527, 6.874, 16.667], [3.216, 6.573, 15.673], [3.627, 8.98, 14.896], [4.259, 6.599, 13.414], [8.338, 5.802, 16.854], [1.562, 6.292, 21.194]]}, "structure_after_r2SCAN": {"cell_angstrom": [10.5, 10.5, 30.0], "elements": "Si O Si O O O O O O Si O O O O Si Si O Si O Si O O O O Si O Si Si O O Si O O Si Si Si O O O Si O Si O O O Si Si Si Si O O O O O O O O O O O Si Si O O Si O O Si O O O O O O O Hf Hf O O Hf O O O Hf O O Hf O Hf O O Hf O Hf O O Hf Hf O O Hf O O Hf O O O O Hf Hf Hf O O O O O Hf O Hf O O O O O O O O Hf Hf O O O Hf Hf Hf O O O O O O Hf Hf O O O O W O O O O O Nd W O W O O W O O Nd Nd O O O Nd O O", "tags": "00010100001101010001111001111001111101100101001000011001000111011110001111212111112121212121211111221211212122221112212222211211122122121222122211111111111111111111111111", "positions_angstrom": [[9.522, 5.212, 6.421], [1.116, 10.161, 7.631], [8.882, 2.516, 6.414], [1.482, 10.053, 11.884], [2.77, 6.05, 5.588], [7.997, 3.494, 11.804], [8.828, 3.955, 5.637], [6.67, 3.954, 8.987], [2.35, 8.626, 5.706], [1.227, 9.735, 6.042], [9.781, 8.273, 12.367], [8.099, 5.994, 12.621], [7.623, 1.512, 6.147], [4.477, 8.345, 10.008], [9.323, 7.994, 6.36], [3.253, 4.46, 9.177], [2.025, 3.406, 5.326], [4.542, 7.228, 8.871], [2.175, 1.933, 7.376], [0.412, 3.304, 10.095], [8.488, 1.151, 10.535], [0.579, 1.846, 9.363], [0.496, 3.051, 11.729], [5.944, 7.46, 8.053], [6.15, 8.318, 6.673], [3.046, 3.555, 14.0], [9.286, 6.739, 11.866], [10.022, 7.857, 9.477], [2.691, 0.447, 9.7], [8.635, 5.38, 7.788], [1.447, 2.0, 5.919], [6.789, 9.67, 10.422], [6.06, 2.122, 10.904], [5.393, 9.104, 11.128], [7.522, 4.512, 13.001], [1.507, 6.515, 11.439], [1.71, 0.561, 5.198], [4.18, 3.164, 9.521], [5.674, 8.085, 12.298], [3.375, 7.465, 6.156], [9.518, 6.581, 5.578], [7.574, 1.952, 11.602], [7.717, 8.217, 6.253], [4.255, 5.742, 9.455], [3.365, 7.484, 7.782], [2.111, 4.739, 6.302], [0.781, 8.882, 12.77], [8.258, 4.146, 8.764], [6.875, 0.624, 7.313], [3.033, 4.495, 7.598], [9.944, 7.774, 7.866], [4.32, 10.298, 11.631], [0.13, 5.825, 11.972], [5.924, 9.937, 6.765], [8.842, 2.826, 8.012], [9.556, 9.364, 9.905], [4.935, 7.755, 5.701], [0.576, 4.932, 6.8], [10.242, 9.147, 5.672], [0.998, 7.394, 10.094], [8.198, 10.235, 9.776], [5.71, 2.684, 9.407], [5.98, 1.523, 8.305], [8.933, 6.931, 10.282], [2.802, 0.371, 11.332], [9.516, 4.122, 9.864], [7.404, 1.205, 12.992], [1.67, 0.915, 8.529], [10.326, 1.927, 6.042], [8.086, 10.448, 8.158], [2.815, 5.641, 11.569], [1.828, 7.637, 12.635], [4.984, 3.27, 19.683], [3.832, 0.936, 15.031], [1.669, 4.339, 24.101], [10.5, 6.913, 19.915], [8.674, 5.784, 22.571], [8.619, 0.692, 20.427], [6.855, 0.922, 18.43], [8.572, 4.815, 18.49], [8.225, 1.148, 15.973], [3.682, 9.022, 19.411], [6.917, 1.948, 22.095], [10.442, 1.909, 19.962], [1.662, 1.895, 24.038], [3.388, 0.963, 18.411], [3.418, 3.191, 23.678], [10.409, 0.351, 18.504], [6.919, 3.198, 23.682], [0.898, 1.5, 14.146], [5.172, 9.589, 24.098], [3.308, 2.244, 20.004], [10.416, 7.191, 22.08], [3.315, 7.063, 19.839], [6.583, 9.062, 19.403], [1.34, 8.234, 19.374], [7.005, 7.256, 20.007], [1.868, 9.981, 18.624], [6.922, 9.918, 22.284], [8.675, 9.596, 24.096], [6.778, 2.346, 19.823], [3.422, 4.662, 22.286], [7.038, 3.597, 17.961], [1.918, 7.86, 15.392], [10.418, 9.917, 22.274], [8.605, 5.855, 20.384], [3.417, 1.941, 22.09], [3.578, 6.26, 18.136], [5.172, 0.532, 22.576], [10.422, 8.445, 23.664], [1.67, 0.529, 22.563], [10.41, 1.945, 22.084], [5.679, 3.038, 15.53], [5.17, 0.87, 20.486], [7.244, 6.442, 18.202], [8.67, 1.903, 24.047], [5.172, 5.78, 22.574], [1.683, 0.631, 20.453], [3.423, 8.443, 23.668], [6.932, 7.196, 22.089], [3.425, 7.189, 22.085], [3.424, 9.914, 22.277], [5.166, 4.341, 24.106], [8.99, 8.344, 19.712], [5.213, 6.396, 20.422], [1.671, 7.148, 24.033], [2.191, 9.151, 16.809], [7.595, 2.962, 16.068], [8.457, 9.996, 18.738], [8.681, 7.152, 24.046], [6.921, 4.668, 22.292], [1.878, 4.249, 16.789], [8.67, 0.536, 22.569], [1.671, 5.775, 22.567], [5.103, -0.226, 18.792], [5.165, 1.898, 24.051], [8.806, 3.189, 19.768], [5.177, 7.149, 24.044], [8.671, 4.346, 24.102], [10.42, 4.662, 22.282], [5.068, 9.466, 16.902], [6.927, 8.446, 23.674], [10.417, 3.192, 23.674], [1.673, 9.589, 24.088], [8.107, 8.794, 17.002], [6.112, 10.0, 14.389], [0.521, 4.132, 14.489], [4.59, 9.87, 15.231], [2.799, 1.792, 12.156], [5.885, 4.579, 13.007], [5.919, 6.665, 15.79], [8.136, 7.776, 14.671], [1.526, 3.058, 19.644], [5.025, 2.309, 13.473], [0.336, 4.754, 16.206], [8.095, 3.895, 14.356], [1.511, 2.862, 13.303], [0.62, 9.161, 14.342], [10.365, 5.732, 18.286], [7.592, 7.131, 16.222], [9.641, 3.535, 16.977], [1.723, 4.22, 9.722], [4.258, 4.912, 16.581], [8.527, -0.393, 14.507], [0.474, 6.552, 15.85], [3.167, 6.282, 15.11], [3.598, 8.662, 14.338], [4.374, 6.414, 13.114], [8.567, 5.593, 16.308], [1.71, 5.957, 20.509]]}, "notes_on_the_results": {"known_limit": "Where our DFT code holds a lanthanide's 4f shell in the core, it uses pslibrary's PAW files with an added f projector. That projector was set by agreement with VASP, so a repeat in VASP isn't wholly independent. "}, "run_times": ["melt and quench of 2 cells with the learned potential PET-MAD, 64 runs (170 atoms): 2,180 to 5,684 s each on 4 vCPUs (AMD EPYC, Intel Xeon).", "r²SCAN relaxation in our DFT code, 128 runs (170 atoms): 143 to 1,262 s each on 16 vCPUs (AMD EPYC, Intel Xeon).", "HSE06 single point in our DFT code, 4 runs (170 atoms): 430 to 771 s each on 16 vCPUs (AMD EPYC, Intel Xeon)."]}